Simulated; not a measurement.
{"formula": "LaMg9Pd3", "space_group": "C2/m", "property": "optical response and colour of a metal", "method": {"name": "r²SCAN", "program": "dft", "known_error": "In our tests on 21 metals, its reflectance near 633 nm missed the measured one by 4 percentage points in the median, but by 19 to 28 in copper, TiN and AuAl₂, and in an earlier test by 38 in VN."}, "notes": ["The spectrum is that of independent particles, without local fields or spin–orbit coupling. The free electrons' damping isn't calculated, but taken as 0.1 eV. The transitions between bands are smeared by 0.1 eV, and their lifetimes, which would smooth peaks and dips, are left out.", "A reflectance is a flat surface's at normal incidence, and the colour is that of its mirror reflection in daylight. They and ε are means over polarisations. The film is free-standing and has that mean ε, and the sunlight is AM1.5G. The sphere is far smaller than the wavelength, and a value for a range is a mean over photon energy.", "r²SCAN misplaces the f levels of La, so the transitions from or to them are unreliable.", "The lowest plasmon is taken as the first energy at which ε₁ rises through zero with an ε₂ under 2, or under 5 if that zero is sharp. The strongest peak of energy loss can lie far higher. Over 8 eV ε₁ often grazes zero, so the plasmon can be many eV wide, and another zero could have counted. Its energy hasn't been tested against measurement."], "structure": {"cell": {"a": 5.591, "b": 14.08, "c": 7.256, "beta": 111.15}, "sites": [["La", "2a", 0, 0, 0], ["Mg", "2c", 0, 0, 0.5], ["Mg", "8j", 0.0932, 0.3866, 0.214], ["Mg", "8j", 0.1627, 0.1785, 0.3287], ["Pd", "2d", 0, 0.5, 0.5], ["Pd", "4e", 0.25, 0.25, 0]], "relaxed_in": "r²SCAN", "starting_structure": "a calculated one from the Alexandria database"}, "values": {"unscreened_plasma_energy_of_free_electrons_eV": 3.69, "least_unscreened_plasma_energy_over_polarisations_eV": 3.43, "polarisation_of_plasmon_and_onset": "in the direction in which the crystal conducts best", "lowest_plasmon_eV": 10.63, "interband_onset_eV": null, "reflectance_percent": {"450 nm": 56, "550 nm": 70, "633 nm": 70, "650 nm": 70}, "permittivity_at_633_nm": {"ε1": -12, "ε2": 14}, "interband_ε2": {"0.5 eV": 147, "0.75 eV": 75, "1 eV": 44, "1.25 eV": 26, "1.5 eV": 17, "2 eV": 13, "3 eV": 7.5, "5 eV": 3.5}, "plasmonic_quality_−ε1/ε2_at_633_nm": 0.89, "colour_CIELAB": {"L*": 86, "a*": -3, "b*": 10, "C*": 11}, "sunlight_absorbed_by_an_opaque_piece_percent": 27, "daylight_through_a_10_nm_film_percent": 34, "width_of_hyperbolic_range_eV": 0.0, "absorption_of_a_small_sphere_in_water_um2_per_um3": {"400 to 700 nm": 26, "700 to 1350 nm": 3.6}, "mean_interband_ε2_from_800_to_2500_nm": 53}, "ground_state": {"method": "r²SCAN", "program": "dft", "energy_above_hull_meV_per_atom": 44, "magnetic_order": "none"}, "notes_on_the_results": {"notes": ["The free electrons' plasma energy is 3.69 eV (4.1 nearly perpendicular to the ab plane, 3.5 at 3° from a and 3.4 along b). The plasmon is given for light polarised in the direction in which the crystal conducts best. With the transitions between bands, the lowest plasmon lies at 10.63 eV, where that polarisation's ε₁ rises through zero and ε₂, with the free electrons' part, is 0.84.", "For light polarised in the direction in which the crystal conducts best, the ε₂ of the transitions between bands is already over 1 at 0.3 eV, the lowest energy that is looked at, so no onset is given. A clear window, in which it stays under 1 just above the plasmon, is looked for only where the plasmon lies under 5 eV.", "At 633 nm, depending on the polarisation, the reflectance runs from 67 to 75%, a contrast of 8 points.", "The absorption of a small sphere of it in water has no strong, clear peak between 0.5 and 5 eV, but rises to 153 μm² per μm³ by 5 eV. The sphere's plasmon needs ε₁ near −3.5 and a small ε₂."]}, "run_times": {"this_property": ["r²SCAN single point with independent-particle optics (13 atoms, 240 k-points, 183 bands, k·p interpolation between the k-points): 79 s on 16 vCPUs (AMD EPYC)."]}}